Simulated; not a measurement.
{"formula": "Ca2BN2", "space_group": "I4/mmm", "property": "orbital make-up of the electronic states", "method": {"name": "r²SCAN, with Löwdin's projections of the states", "program": "our DFT code", "known_error": "In our tests on 61 crystals, our DFT code and VASP agreed within 0.05 eV on a centre and 1 point on a share nine times in ten, but another choice of orbitals often changes a share by 10 to 60% of itself, and typically moves a centre by 0.1 eV, or by 0.3 for an early metal's d and 0.7 for a metal's p."}, "notes": ["Our DFT code projects the states on free atoms' orbitals, made orthogonal by Löwdin's method, and our own script averages over energy, so counts and shares are approximate.", "A shell's centre is the mean energy of the middle 80% of its filled states, over all its element's atoms, and its marks are the means around their 10% and 90% points. Its count includes its share of the bonds, so a formally empty shell has one too.", "What a shell has below the lowest energy that is counted, as in the 2s bands of N, O and F, is left out, so its count can be short.", "Energies are from the Fermi level, and states are counted down to −12 eV. A shell may have gaps between its marks, so its centre is a mean and needn't be a level. Weight in a distant band can pull a mark far out, and the centre too.", "Densities of states are of both spins, and are converged to about 5%, except beside narrow peaks and in dips. Those at the Fermi level are averaged over about 0.1 eV, so beside a steep edge they take in its tail.", "The rest of the states lies in shells that aren't named, such as most elements' outer s, or in no orbital, as between the atoms. Most metals' empty p shells aren't projected on, so their neighbours' counts and shares take in part of that weight.", "The empty d shell of Ca is projected on for the shares, and not for the counts.", "The d shell of Ca is wide enough to take in part of the neighbours' states, so its weight at the Fermi level can be too high."], "caution": "The crystal's structure or ground state is in some doubt; see the notes after the results.", "values": {"filled_shells": {"B 2p": {"electrons_per_atom": 1.6, "centre_eV": -5.69, "lower_mark_eV": -6.1, "upper_mark_eV": -4.9}, "N 2p": {"electrons_per_atom": 4.5, "centre_eV": -4.95, "lower_mark_eV": -6.7, "upper_mark_eV": -3.3}}, "states_at_the_fermi_level_per_eV_per_atom": 0.31, "mean_states_per_eV_per_atom_in_ranges_from_the_fermi_level": {"−1.5 to 0 eV": 0.13, "−0.3 to 0 eV": 0.41, "0 to 0.3 eV": 0.12, "0 to 1.5 eV": 0.29}, "shares_at_the_fermi_level_percent": {"Ca 3d": 52, "N 2p": 10, "B 2p": 7, "the rest": 31}, "states_at_the_fermi_level_per_eV_per_atom_of_its_element": {"Ca 3d": 0.41, "B 2p": 0.1, "N 2p": 0.081}}, "structure": {"cell": {"a": 4.663, "c": 8.352}, "sites": [["Ca", "4d", 0, 0.5, 0.25], ["B", "2a", 0, 0, 0], ["N", "4e", 0, 0, 0.1617]], "relaxed_in": "r²SCAN", "starting_structure": "a calculated one from the Alexandria database"}, "ground_state": {"method": "r²SCAN", "program": "our DFT code", "energy_above_hull_meV_per_atom": 102, "magnetic_order": "ferromagnetic", "kind_of_order_is_decided_in_this_method": false}, "notes_on_the_results": {"notes": ["Within 1.5 eV of the Fermi level the density of states, per eV and atom and averaged over about 0.1 eV, is highest (0.56) at +1.25 eV. Within 1.5 eV of the Fermi level it is lowest (0.016) at the lower end of that range.", "The remaining notes are on the crystal's structure and ground state.", "The magnetic order is undecided, since no order with opposed spins was tried. DFT often gives a metal weak moments that the real one lacks, so this one's may not be real."]}, "run_times": {"this_property": ["Our DFT code, r²SCAN single point with density of states, 2 runs (5 atoms, 9×9×9 k-mesh, 16×16×16 k-mesh for the density of states, spin-polarised): 13 to 22 s each on 16 vCPUs (Intel Xeon).", "Of these, the runs added for the analysis of the shells (methods run: r²SCAN) used 5.9 vCPU-minutes.", "Of these, the runs added for the analysis of the Fermi level (methods run: r²SCAN) used 3.5 vCPU-minutes.", "A calculation may also rest on runs that weren't added for it."]}}